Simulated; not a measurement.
{"formula": "Nb9VO25", "space_group": "I-4", "property": "surface energy and band edges", "of": {"face": "(1 2 1)", "terminations": ["half a plane of O, with 2 O at 0.88 Å, 2 O at 1.42 Å, Nb3O4 at 1.97 Å and Nb3O3 at 2.30 Å beneath it as cut", "O, with O at 0.84 Å, O at 1.10 Å, Nb3O3 at 1.66 Å, O at 1.80 Å, half a plane of O at 2.06 Å and O at 2.33 Å beneath it as cut"]}, "method": {"name": "r²SCAN on a slab", "program": "dft"}, "notes": ["The cut isn't flat, but goes round some atoms.", "The cut breaks 9.9 Nb–O (1.91 to 2.28 Å) bonds per nm², for the two new faces together.", "The slab's two sides differ, so its energy and stress are their means, and any pair of numbers is in the order of the terminations.", "The slab is bare and stoichiometric. A learned potential (PET-OMat) chose its cut.", "The remaining notes are on the crystal's structure and ground state.", "In our tests on thirteen oxides of pentavalent V, the gap in r²SCAN was from 13% narrower than the measured one to 30% wider, and more often wider."], "caution": "Some of these results are doubtful; see the notes after them.", "values": {"mean_surface_energy_J_per_m2": null, "ionisation_energy_eV": null, "electron_affinity_eV": null}, "structure": {"cell": {"a": 15.79, "c": 3.818}, "sites": [["Nb", "2a", 0, 0, 0], ["Nb", "8g", 0.106, 0.2183, 0.0002], ["Nb", "8g", 0.1161, 0.6752, 0.992], ["V", "2c", 0, 0.5, 0.25], ["O", "2b", 0, 0, 0.5], ["O", "8g", 0.012, 0.7204, 0.9924], ["O", "8g", 0.0515, 0.116, 0.0013], ["O", "8g", 0.055, 0.4271, 0.4894], ["O", "8g", 0.112, 0.2513, 0.4979], ["O", "8g", 0.1473, 0.6584, 0.5012], ["O", "8g", 0.1764, 0.783, 0.0076]], "relaxed_in": "r²SCAN", "starting_structure": "a calculated one from the Materials Project", "slab": {"atoms": 210, "thickness_A": 20.2, "surface_cell": {"a": 11.33, "b": 12.55, "gamma": 85.6}}}, "ground_state": {"method": "r²SCAN", "program": "dft", "energy_above_hull_meV_per_atom": 0, "magnetic_order": "none"}, "notes_on_the_results": {"notes": ["As cut, the slab has an electric field inside, from a polar cut or from charge that passes between its sides, and it wasn't relaxed. Another termination of this face needn't have one. Such a field tilts a slab's levels, and makes its energy depend on its thickness. So its figures are unreliable, and none is given as a value."], "on_the_method": {"known_error": "None applies, since it gives no value."}}, "run_times": {"this_property": ["The learned potential PET-OMat, first guess at the structure, which DFT may not use (35 atoms): 14 s on 4 vCPUs (AMD EPYC).", "The learned potential PET-OMat, screening and relaxations of candidate slabs, 7 runs: from 11 s (at most 128 atoms) to 7.9 min (at most 200 atoms, 5 faces) on 16 vCPUs, summing to 33 min.", "r²SCAN relaxation in a fixed cell, 7 runs (cell with vacuum): from 53 s (70 atoms, 10 k-points, 8 steps) to 17 min (175 atoms, 20 k-points, 14 steps) on 16 vCPUs (AMD EPYC), summing to 31 min.", "r²SCAN single point, 21 runs: from 15 s (70 atoms, 4 k-points, cell with vacuum) to 11 min (175 atoms, 25 k-points, cell with vacuum) on 16 vCPUs (AMD EPYC), summing to 53 min.", "r²SCAN single point, 4 runs (35 atoms): from 44 s (28 k-points) to 72 s (48 k-points) on 4 vCPUs (AMD EPYC), summing to 3.9 min.", "r²SCAN single point, 2 runs (210 atoms, 25 k-points, cell with vacuum): 9.2 to 10 min each on 32 vCPUs (AMD EPYC).", "r²SCAN single point with band energies, 2 runs (105 atoms, 12 k-points, bands at 21 k-points, cell with vacuum): 2.8 to 3.5 min each on 16 vCPUs (AMD EPYC).", "r²SCAN single point with band energies (35 atoms, 24 k-points, bands at 1 k-point): 25 s on 4 vCPUs (AMD EPYC).", "HSE06 single point with band energies (35 atoms, 24 k-points, bands at 3 k-points): 2.2 min on 16 vCPUs (Intel Xeon).", "HSE06 single point, 3 runs (cell with vacuum): from 1.8 min (70 atoms, 4 k-points) to 11 min (105 atoms, 6 k-points) on 16 vCPUs (AMD EPYC), summing to 15 min.", "Together these used 48 vCPU-hours.", "These runs were for 8 cuts of its faces together."]}}